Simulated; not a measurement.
{"formula": "La4Rh3Au", "space_group": "Pmm2", "property": "optical response and colour of a metal", "method": {"name": "r²SCAN", "program": "dft", "known_error": "In our tests on 21 metals, its reflectance near 633 nm missed the measured one by 4 percentage points in the median, but by 19 to 28 in copper, TiN and AuAl₂, and in an earlier test by 38 in VN."}, "notes": ["The spectrum is that of independent particles, without local fields or spin–orbit coupling. The free electrons' damping isn't calculated, but taken as 0.1 eV. The transitions between bands are smeared by 0.1 eV, and their lifetimes, which would smooth peaks and dips, are left out.", "A reflectance is a flat surface's at normal incidence, and the colour is that of its mirror reflection in daylight. They and ε are means over polarisations. The film is free-standing and has that mean ε, and the sunlight is AM1.5G. The sphere is far smaller than the wavelength, and a value for a range is a mean over photon energy.", "r²SCAN misplaces the f levels of La, so the transitions from or to them are unreliable.", "The lowest plasmon is taken as the first energy at which ε₁ rises through zero with an ε₂ under 2, or under 5 if that zero is sharp. The strongest peak of energy loss can lie far higher. Over 8 eV ε₁ often grazes zero, so the plasmon can be many eV wide, and another zero could have counted. Its energy hasn't been tested against measurement."], "values": {"unscreened_plasma_energy_of_free_electrons_eV": 3.77, "least_unscreened_plasma_energy_over_polarisations_eV": 3.32, "polarisation_of_plasmon_and_onset": "along b", "lowest_plasmon_eV": 11.03, "interband_onset_eV": null, "reflectance_percent": {"450 nm": 52, "550 nm": 55, "633 nm": 55, "650 nm": 55}, "permittivity_at_633_nm": {"ε1": 1.8, "ε2": 24}, "interband_ε2": {"0.5 eV": 47, "0.75 eV": 32, "1 eV": 25, "1.25 eV": 25, "1.5 eV": 24, "2 eV": 23, "3 eV": 16, "5 eV": 7.6}, "colour_CIELAB": {"L*": 79, "a*": -1, "b*": 2, "C*": 2}, "sunlight_absorbed_by_an_opaque_piece_percent": 43, "daylight_through_a_10_nm_film_percent": 21, "width_of_hyperbolic_range_eV": 0.0, "absorption_of_a_small_sphere_in_water_um2_per_um3": {"400 to 700 nm": 14, "700 to 1350 nm": 5.1}, "mean_interband_ε2_from_800_to_2500_nm": 28}, "structure": {"cell": {"a": 3.997, "b": 4.561, "c": 10.78}, "sites": [["La", "1a", 0, 0, 0], ["La", "1b", 0, 0.5, 0.2957], ["La", "1c", 0.5, 0, 0.5027], ["La", "1d", 0.5, 0.5, 0.7686], ["Rh", "1a", 0, 0, 0.7444], ["Rh", "1b", 0, 0.5, 0.5523], ["Rh", "1c", 0.5, 0, 0.2388], ["Au", "1d", 0.5, 0.5, 0.066]], "relaxed_in": "r²SCAN", "starting_structure": "a calculated one from the Alexandria database"}, "ground_state": {"method": "r²SCAN", "program": "dft", "energy_above_hull_meV_per_atom": 30, "magnetic_order": "none"}, "notes_on_the_results": {"notes": ["The free electrons' plasma energy is 3.77 eV (3.9 along a, 4.1 along b and 3.3 along c). The plasmon is given for light polarised along b, where the crystal conducts best. That polarisation's ε₁ first rises through zero at 1.52 eV, but with an ε₂ of 21 that is too damped to count as a plasmon. The lowest zero that is sharp, or has little loss, is the plasmon at 11.03 eV.", "For light polarised along b, the ε₂ of the transitions between bands is already over 1 at 0.3 eV, the lowest energy that is looked at, so no onset is given. A clear window, in which it stays under 1 just above the plasmon, is looked for only where the plasmon lies under 5 eV.", "At 633 nm, depending on the polarisation, it reflects 57% along a, 54% along b and 56% along c, a contrast of 3 points.", "The absorption of a small sphere of it in water has no strong, clear peak between 0.5 and 5 eV, but rises to 70 μm² per μm³ by 5 eV. The sphere's plasmon needs ε₁ near −3.5 and a small ε₂.", "From 0.82 eV to 1.51 eV, ε₁ is negative for one polarisation and positive for another, and that is the widest of several such stretches. But to count as hyperbolic it has to be larger in size than ε₂ in both, and no such range is 0.05 eV wide. Within that stretch it comes nearest at 1.01 eV, where ε is 4.3 + 25i along a, −9.8 + 32i along b and 6.8 + 22i along c."]}, "run_times": {"this_property": ["r²SCAN single point with independent-particle optics (8 atoms, 288 k-points, 144-point k-mesh for the optics, 178 bands, k·p interpolation between the k-points): 2.3 min on 4 vCPUs (AMD EPYC)."]}}